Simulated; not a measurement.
{"formula": "PNF2", "space_group": "Cmc2_1", "property": "infrared spectrum", "method": {"name": "r²SCAN+rVV10, from the harmonic vibrations at Γ and the Born charges, with the response to a field in r²SCAN", "program": "dft", "known_error": "In our tests of r²SCAN on 200 measured infrared and Raman lines of 41 crystals, half of the frequencies were within 1.6% and nine in ten within 7%, soft ones worst, but no intensity was compared with a measurement."}, "notes": ["By symmetry, the optical modes are 5A2, seen in Raman spectra alone; and 6A1 + 4B1 + 6B2, seen in both Raman and infrared spectra.", "The lines are at their harmonic, transverse frequencies. Stability away from Γ wasn't calculated. Only some are described one by one, mostly the strongest. Intensities are areas, averaged over directions and for a mole of the formula as it's written. A relative one has the largest as 100, and is null where symmetry forbids the line. Brackets give the direction of the field that is absorbed. Only the main shares of the kinetic energy are given. A line with no motion named may still stretch bonds.", "The remaining notes are on the crystal's structure and ground state.", "The gap of a halide in r²SCAN+rVV10 is typically 25 to 35% too narrow, by our tests."], "structure": {"cell": {"a": 8.373, "b": 5.143, "c": 4.907}, "sites": [["P", "4a", 0, 0.144, 0], ["N", "4a", 0, 0.0999, 0.3135], ["F", "8b", 0.1399, 0.3279, 0.9304]], "relaxed_in": "r²SCAN+rVV10", "starting_structure": "a calculated one from the Materials Project"}, "values": {"infrared_active_lines": 16, "strongest_line_cm-1": 1303, "its_intensity_km_per_mol": 1296, "total_intensity_km_per_mol": 2703, "highest_polar_longitudinal_frequency_cm-1": 1482, "lines": [{"frequency_cm-1": 54, "symmetry": "A2", "relative_intensity": null, "raman_active": true, "kinetic_energy": "F 88%"}, {"frequency_cm-1": 348, "symmetry": "A1 (∥ c)", "relative_intensity": 3, "raman_active": true, "kinetic_energy": "F 73%, P 15%"}, {"frequency_cm-1": 492, "symmetry": "A1 (∥ c)", "relative_intensity": 12, "raman_active": true, "kinetic_energy": "P 43%, F 38%, N 19%"}, {"frequency_cm-1": 494, "symmetry": "B1 (∥ a)", "relative_intensity": 5, "raman_active": true, "kinetic_energy": "N 63%, F 22%, P 15%"}, {"frequency_cm-1": 624, "symmetry": "A1 (∥ c)", "relative_intensity": 9, "raman_active": true, "kinetic_energy": "N 50%, F 35%"}, {"frequency_cm-1": 856, "symmetry": "B2 (∥ b)", "relative_intensity": 22, "raman_active": true, "kinetic_energy": "F 66%, P 30%", "motion": "stretches P–F"}, {"frequency_cm-1": 901, "symmetry": "B1 (∥ a)", "relative_intensity": 23, "raman_active": true, "kinetic_energy": "F 56%, P 44%", "motion": "stretches P–F"}, {"frequency_cm-1": 963, "symmetry": "A1 (∥ c)", "relative_intensity": 5, "raman_active": true, "kinetic_energy": "P 53%, F 44%", "motion": "stretches P–F"}, {"frequency_cm-1": 1303, "symmetry": "A1 (∥ c)", "relative_intensity": 100, "raman_active": true, "kinetic_energy": "N 79%, P 21%", "motion": "stretches P–N"}, {"frequency_cm-1": 1370, "symmetry": "B2 (∥ b)", "relative_intensity": 21, "raman_active": true, "kinetic_energy": "N 89%", "motion": "stretches P–N"}], "all_absorbing_lines_cm-1": [98, 183, 242, 262, 348, 386, 492, 494, 561, 624, 856, 901, 962, 963, 1303, 1370], "their_relative_intensities": [0, 1, 0, 0, 3, 2, 12, 5, 3, 9, 22, 23, 3, 5, 100, 21]}, "ground_state": {"method": "r²SCAN+rVV10", "program": "dft", "energy_above_hull_meV_per_atom": 0, "magnetic_order": "none"}, "notes_on_the_results": {"notes": ["The Born charges, as means over directions and each element's atoms, are 3.63 for P, −1.90 for N and −0.87 for F."]}, "run_times": {"this_property": ["r²SCAN+rVV10 finite-difference Γ-point phonons with their ground state (8 atoms, 96 k-points): 1.9 min on 16 vCPUs (AMD EPYC).", "r²SCAN DFPT permittivity and Born charges with their ground state (8 atoms, 96 k-points): 35 s on 4 vCPUs (AMD EPYC).", "Together these used 33 vCPU-minutes."]}}